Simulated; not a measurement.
{"fragment": "CF2C(O)CHC(CF3)O", "formula": "C5HO2F5", "face": "θ-CuAl₂(001)", "about": "Part of a network of reactions for the thermal atomic layer deposition of CuAl2 on itself. The slab was cut from the crystal at rev-vdW-DF2's lattice (a = 6.044, c = 4.870 Å), and is 7.1 Å thick, with its lowest 55% of atoms held and Al outermost. In rev-vdW-DF2 it had the lowest surface energy of 29 endings of 9 low-index faces that aren't polar, each in its smallest cell, at chemical potentials midway between those of the film's equilibria with its two neighbouring solids. In rev-vdW-DF2's tests of this slab with Cl, CO and an adatom, a finer k-mesh than the energies' moved an energy of adsorption by up to 0.07 eV (5.8%), a wider cell (where the site was the same) by 0.02 eV (1.8%), and more held layers by 0.10 eV (8.0%), where the percentages are of those energies' mean size. The film is taken to be this form of the crystal, though it may grow in another, or be amorphous.", "method": "Plane-wave PAW DFT. rev-vdW-DF2 made the structures and vibrations, from starts that learned potentials proposed, and r²SCAN+rVV10, optB88-vdW and RPBE are single points on those structures. optB88-vdW is close kin to rev-vdW-DF2, so their agreement shows little, and RPBE has no dispersion, so it binds large fragments too weakly. A star marks what is adsorbed. Each fragment is alone in its cell on a clean face, where a film that grows is crowded and rough. Energies are electronic, with no zero-point energy unless they say so. The slab is Al80Cu30, with its lowest 60 atoms held, in a cell of 1.83 nm² by 25 Å, with a dipole correction. Its k-mesh is 2×2 shifted for structures and 3×3 for energies, which are extrapolated from a Gaussian smearing of 0.2 eV. Each energy had a search for lower electronic states. rev-vdW-DF2's also tested for a magnet, and the other methods have spin only where it found one. Free molecules and solids were relaxed in rev-vdW-DF2 too, in cells and meshes of their own, and each method has one cutoff for them and the slab. Atoms count as bonded within 1.22 times the sum of their covalent radii plus 0.1 Å, and hollows of different stacking aren't told apart. Wavenumbers are with the slab held still, so by the reduced mass the stretch of a bond to one of its atoms is too low, by up to about half where that atom is much the lighter.", "search": "The learned potential PET-MAD relaxed 112 starts, which were made by docking it at random sites. It then tried 96 changes to the lowest. Another learned potential relaxed 144 more starts. DFT relaxed 5 of the proposed structures. Its state came from none of those searches' starts, but from a second search or a saddle's descent.", "known_errors": ["Against 9 binding energies of H, O and small molecules on Ru, Rh and Ir, derived from measurements, the mean absolute error was 0.33 eV (29% of the mean size) in rev-vdW-DF2, 0.49 (43%) in r²SCAN+rVV10, 0.33 (29%) in optB88-vdW and 0.29 (25%) in RPBE. In rev-vdW-DF2, all of them were too strong. RPBE's error is mostly that of NH₃ and two alkanes, which it binds too weakly or not at all. In rev-vdW-DF2, 7 differences between them of over 0.2 eV (0.61 on average) were 25% off, and 100% had the right sign. So rev-vdW-DF2 missed our pass mark (0.2 eV and 25%, with differences under 50% off and 85% right in sign). Trends between faces are barely tested. No measured case had a halogen, a precursor or a large ligand, or was on Mo or a compound.", "A random 75 early fragments were searched again, about three times as hard and from another seed. In rev-vdW-DF2 that found a state over 0.1 eV lower (3% of a mean formation energy) in 6 of them, by at most 0.8 eV. The larger ones among them had had about 50 to 65 starts on PET-MAD, where later ones have 112."], "first_starts_that_became_something_else_on_PET-MAD": {"CF3C(O)CHC(CF)O* + F*": 18, "CF2C(O)CHC(CF2)O* + F*": 12, "CF2C(O)CHC(CF)O* + 2 F*": 9, "CC(O)CHC(CF3)O* + 2 F*": 3, "others": 8}, "formation_energy_eV": {"reaction": "2 H2O(g) + 5 CH4(g) + 5 HF(g) → CF2C(O)CHC(CF3)O* + 14 H2(g)", "rev-vdW-DF2": 6.24, "r²SCAN+rVV10": 6.95, "optB88-vdW": 5.72, "RPBE": 9.18, "range": "3.46 eV, 49% of their mean size (1.23 eV without RPBE)", "signs": "agree"}, "in_rev-vdW-DF2": {"bonded": "O to 1 Al; C to 1 Al (×2); C to 2 Al; O to 2 Al", "bonds_to_the_slab_Å": {"O1–Al(s)": [1.86], "C3–Al(s)": [2.36], "C5–Al(s)": [2.1, 2.55], "O6–Al(s)": [1.85, 1.93], "C11–Al(s)": [2.15]}, "own_bonds_Å": {"O1–C2": 1.32, "C2–C3": 1.4, "C3–C5": 1.5, "C5–O6": 1.51, "C5–C7": 1.51, "C7–F8": 1.36, "C7–F9": 1.35, "C7–F10": 1.37, "C2–C11": 1.48, "C11–F12": 1.39, "C11–F13": 1.38}, "bader_charge_e": -3.34, "bader_charges_e": {"O1": -1.35, "C2": 0.67, "C3": -0.29, "C5": -0.14, "O6": -1.41, "C7": 1.7, "F8": -0.62, "F9": -0.63, "F10": -0.65, "C11": 0.6, "F12": -0.64, "F13": -0.65}, "work_function_eV": {"clean": 4.06, "with_it": 4.57}, "largest_move_of_a_slab_atom_Å": 0.53, "poses_and_their_eV_above_it_on_the_structures_mesh": [["O to 1 Al; C to 1 Al (×2); C to 2 Al; O to 2 Al", 0.0], ["O to 2 Al (×2); C to 1 Al (×2)", 0.3], ["O to 1 Al; C to 1 Al (×3); O to 2 Al", 0.34], ["O to 2 Al; C to 1 Al (×2); O to 1 Al", 0.43], ["O to 1 Al; C to 1 Al (×3); O to 2 Al", 0.48]], "structure_Å": "O1 0.00 0.00 1.82; C2 -0.03 -1.24 2.28; C3 -1.22 -1.96 2.34; H4 -1.25 -2.84 3.00; C5 -2.53 -1.37 1.90; O6 -3.17 -2.53 1.15; C7 -3.45 -1.05 3.05; F8 -3.57 -2.06 3.96; F9 -3.00 0.04 3.72; F10 -4.73 -0.77 2.63; C11 1.26 -1.96 2.31; F12 1.20 -3.10 3.10; F13 2.31 -1.20 2.79; Al(s) 0.82 0.52 0.24; Al(s) -1.53 -3.09 0.30; Al(s) -2.28 0.04 0.36; Al(s) -4.50 -2.19 -0.08; Al(s) 1.42 -2.54 0.25"}, "run_times": ["a search for a fragment's poses with the learned potential PET-MAD (123 atoms): 1,383 s on 16 vCPUs (AMD EPYC).", "relaxations with a learned potential, and not DFT (123 atoms): 45 s on one shared H100.", "rev-vdW-DF2 relaxation of a slab, 6 runs (110 to 123 atoms): 31 to 393 s each on 16 vCPUs (AMD EPYC).", "rev-vdW-DF2 single point on a slab, with a search for lower electronic states, 3 runs (110 to 123 atoms): 31 to 380 s each on 16 vCPUs (AMD EPYC).", "r²SCAN+rVV10 single point on a slab, with a search for lower electronic states, 2 runs (110 to 123 atoms): 165 to 399 s each on 16 vCPUs (AMD EPYC).", "optB88-vdW single point on a slab, with a search for lower electronic states, 2 runs (110 to 123 atoms): 66 to 113 s each on 16 vCPUs (AMD EPYC).", "RPBE single point on a slab, with a search for lower electronic states, 2 runs (110 to 123 atoms): 41 to 107 s each on 16 vCPUs (AMD EPYC).", "rev-vdW-DF2 force constants of an adsorbate by finite differences in the DFT code, 3 runs (123 atoms): 820 to 1,046 s each on 16 vCPUs (AMD EPYC, Intel Xeon)."]}